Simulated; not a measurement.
{"formula": "Hf2TiZn5", "space_group": "I4/mmm", "property": "plasma frequency and Fermi velocity", "method": {"name": "r²SCAN", "program": "The DFT code and BoltzTraP2 26.3.1", "known_error": "In our tests on 28 metals, its plasma frequencies missed the measured ones by 13% in the median and were mostly too high, most of all in the magnets Fe and FeSn, at 1.7 and 2.6 times the measured."}, "notes": ["BoltzTraP2 interpolated the bands from 2616 irreducible k-points. The sums over the Fermi surface are at 300 K, without spin–orbit coupling. The plasma frequency is Drude's, unscreened. All electrons are taken to have one mean free path λ, which isn't calculated. Correlations that make electrons heavier are left out."], "structure": {"cell": {"a": 4.365, "c": 13.426}, "sites": [["Hf", "4e", 0, 0, 0.2544], ["Ti", "2a", 0, 0, 0], ["Zn", "2b", 0, 0, 0.5], ["Zn", "8g", 0, 0.5, 0.1126]], "relaxed_in": "r²SCAN", "starting_structure": "a calculated one from the Alexandria database"}, "values": {"plasma_frequency_eV": 3.37, "rms_fermi_velocity_1e5_m_per_s": 4.43, "resistivity_times_mean_free_path_1e-16_ohm_m2": 20.0, "lowest_plasma_frequency_eV": 2.28, "highest_plasma_frequency_eV": 3.79, "resistivity_times_mean_free_path_along_best_axis_1e-16_ohm_m2": 15.9, "resistivity_times_mean_free_path_along_worst_axis_1e-16_ohm_m2": 40.8}, "ground_state": {"method": "r²SCAN", "program": "dft", "energy_above_hull_meV_per_atom": 86, "magnetic_order": "none"}, "notes_on_the_results": {"notes": ["The plasma frequency is 3.79 eV in the ab plane and 2.28 along c, with a root mean square of 3.37. On their own k-mesh, these sums have 0.35 states per eV and atom at the Fermi level.", "The resistivity times λ is 15.9 × 10⁻¹⁶ Ω m² in the ab plane and 40.8 along c, with a harmonic mean of 20.0."]}, "run_times": {"this_property": ["r²SCAN single point with band energies, 2 runs (8 atoms, 400 k-points): 15 s (bands at 65 k-points) and 23 s (bands at 161 k-points) on 4 vCPUs (AMD EPYC).", "r²SCAN single point with band energies, 7 runs (8 atoms, 400 k-points): from 9 s (bands at 320 k-points) to 37 s (bands at 2,616 k-points) on 16 vCPUs (AMD EPYC), summing to 1.9 min.", "BoltzTraP2, band interpolation and Boltzmann transport, 5 runs (8 atoms, 4 bands): from 4 s (65 irreducible k-points) to 58 s (2,616 irreducible k-points) on 4 vCPUs (AMD EPYC), summing to 79 s.", "Together these used 39 vCPU-minutes."]}}